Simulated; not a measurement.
{"formula": "LaMg6In4", "space_group": "P-6m2", "property": "optical response and colour of a metal", "method": {"name": "r²SCAN", "program": "dft", "known_error": "In our tests on 21 metals, its reflectance near 633 nm missed the measured one by 4 percentage points in the median, but by 19 to 28 in copper, TiN and AuAl₂, and in an earlier test by 38 in VN."}, "notes": ["The spectrum is that of independent particles, without local fields or spin–orbit coupling. The free electrons' damping isn't calculated, but taken as 0.1 eV. The transitions between bands are smeared by 0.1 eV, and their lifetimes, which would smooth peaks and dips, are left out.", "A reflectance is a flat surface's at normal incidence, and the colour is that of its mirror reflection in daylight. They and ε are means over polarisations. The film is free-standing and has that mean ε, and the sunlight is AM1.5G. The sphere is far smaller than the wavelength, and a value for a range is a mean over photon energy. The dip is the lowest clear local minimum from 390 to 750 nm, and its place is only rough.", "r²SCAN misplaces the f levels of La, so the transitions from or to them are unreliable.", "The lowest plasmon is taken as the first energy at which ε₁ rises through zero with an ε₂ under 2, or under 5 if that zero is sharp. The strongest peak of energy loss can lie far higher. Over 8 eV ε₁ often grazes zero, so the plasmon can be many eV wide, and another zero could have counted. Its energy hasn't been tested against measurement."], "structure": {"cell": {"a": 8.254, "c": 4.594}, "sites": [["La", "1a", 0, 0, 0], ["Mg", "3j", 0.5342, 0.4658, 0], ["Mg", "3k", 0.2065, 0.7935, 0.5], ["In", "1c", "1/3", "2/3", 0], ["In", "3k", 0.8055, 0.1945, 0.5]], "relaxed_in": "r²SCAN", "starting_structure": "a calculated one from the Alexandria database"}, "values": {"unscreened_plasma_energy_of_free_electrons_eV": 3.56, "polarisation_of_plasmon_and_onset": "none, as they are those of the mean ε", "lowest_plasmon_eV": 11.3, "interband_onset_eV": null, "reflectance_percent": {"450 nm": 70, "550 nm": 66, "633 nm": 66, "650 nm": 67}, "permittivity_at_633_nm": {"ε1": -9.9, "ε2": 25}, "dip_in_reflectance": {"wavelength_nm": 580, "reflectance_percent": 65}, "interband_ε2": {"0.5 eV": 82, "0.75 eV": 55, "1 eV": 59, "1.25 eV": 48, "1.5 eV": 40, "2 eV": 25, "3 eV": 13, "5 eV": 2.7}, "plasmonic_quality_−ε1/ε2_at_633_nm": 0.4, "colour_CIELAB": {"L*": 85, "a*": 0, "b*": -3, "C*": 3}, "sunlight_absorbed_by_an_opaque_piece_percent": 31, "daylight_through_a_10_nm_film_percent": 16, "width_of_hyperbolic_range_eV": 0.0, "absorption_of_a_small_sphere_in_water_um2_per_um3": {"400 to 700 nm": 11, "700 to 1350 nm": 3.1}, "mean_interband_ε2_from_800_to_2500_nm": 54}, "ground_state": {"method": "r²SCAN", "program": "dft", "energy_above_hull_meV_per_atom": 41, "magnetic_order": "none"}, "notes_on_the_results": {"notes": ["The free electrons' plasma energy is 3.56 eV (3.5 across c and 3.6 along c). The mean ε₁ first rises through zero at 0.81 eV, but with an ε₂ of 56 that is too damped to count as a plasmon. The lowest zero that is sharp, or has little loss, is the plasmon at 11.30 eV.", "The mean ε₂ of the transitions between bands is already over 1 at 0.3 eV, the lowest energy that is looked at, so no onset is given. A clear window, in which it stays under 1 just above the plasmon, is looked for only where the plasmon lies under 5 eV.", "At 633 nm, depending on the polarisation, it reflects 68% across c and 63% along c, a contrast of 5 points.", "The absorption of a small sphere of it in water has no strong, clear peak between 0.5 and 5 eV, but rises to 130 μm² per μm³ by 5 eV. The sphere's plasmon needs ε₁ near −3.5 and a small ε₂.", "From 1.19 eV to 1.60 eV, ε₁ is negative for one polarisation and positive for another, and that is the widest of several such stretches. But to count as hyperbolic it has to be larger in size than ε₂ in both, and no such range is 0.05 eV wide. Within that stretch it comes nearest at 1.48 eV, where ε is −16 + 41i across c and 5.8 + 38i along c."]}, "run_times": {"this_property": ["r²SCAN single point with independent-particle optics (11 atoms, 270 k-points, 151 bands, k·p interpolation between the k-points): 1.9 min on 4 vCPUs (AMD EPYC)."]}}